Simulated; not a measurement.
{"formula": "ThMgIr4", "space_group": "F-43m", "property": "electric field gradients and quadrupole couplings", "method": {"name": "r²SCAN", "program": "dft", "known_error": "These runs use's own PAW data, which differ from the ground state's."}, "notes": ["The gradients are for atoms at rest. Vzz is the tensor's principal value of largest size. A coupling is the size of eQVzz/h, for the isotope's tabulated quadrupole moment Q (Stone, IAEA, INDC(NDS)-0833, 2021).", "Spin–orbit coupling is left out, which can move the gradients at and beside Th and Ir. In our tests it moved some heavy elements' by next to nothing, and Bi's in Bi₂Se₃ by over half."], "structure": {"cell": {"a": 7.528}, "sites": [["Th", "4a", 0, 0, 0], ["Mg", "4c", 0.25, 0.25, 0.25], ["Ir", "16e", 0.624, 0.624, 0.624]], "relaxed_in": "r²SCAN", "starting_structure": "a calculated one from the Open Quantum Materials Database"}, "values": {"sites": {"Th": {"Vzz_1e21_V_per_m2": 0.0}, "Mg": {"Vzz_1e21_V_per_m2": 0.0}, "Ir": {"Vzz_1e21_V_per_m2": -22.5, "asymmetry": 0.0, "Vzz_axis": "along ⟨111⟩", "isotope": "191Ir", "quadrupole_coupling_size_MHz": 444, "highest_NQR_line_MHz": 222}}}, "ground_state": {"method": "r²SCAN", "program": "dft", "energy_above_hull_meV_per_atom": 0, "magnetic_order": "none"}, "notes_on_the_results": {"notes": ["Among the atoms of Ir, Vzz lies along 4 different directions.", "By Löwdin's projections in the DFT code, Ir's d orbitals hold 8.01 electrons, and dxy + dx²−y² − (dxz + dyz)/2 − dz² is +0.29, with z along the axis of Vzz. These counts move charge from anions to cations, so they compare only between sites with like neighbours, and to about 0.03 electron. A positive imbalance makes Vzz more positive, but uneven p orbitals, which aren't counted, often outweigh it.", "The gradient at Ir is less sure than the known error says."]}, "run_times": {"this_property": ["r²SCAN single point with electric field gradients (6 atoms, 16×16×16 k-mesh): 57 s on 4 vCPUs (Intel Xeon).", "r²SCAN single point with electric field gradients on a coarser k-mesh as a check (6 atoms, 12×12×12 k-mesh): 25 s on 4 vCPUs (Intel Xeon).", "r²SCAN single point (6 atoms, 1,024 k-points): 11 s on 4 vCPUs (Intel Xeon).", "Together these used 6.2 vCPU-minutes."]}}